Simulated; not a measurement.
{"formula": "NiBi3", "space_group": "P2_1/m", "property": "optical response and colour of a metal", "method": {"name": "r²SCAN+rVV10", "program": "dft", "known_error": "In our tests on 21 metals, its reflectance near 633 nm missed the measured one by 4 percentage points in the median, but by 19 to 28 in copper, TiN and AuAl₂, and in an earlier test by 38 in VN."}, "notes": ["The spectrum is that of independent particles, without local fields or spin–orbit coupling. The free electrons' damping isn't calculated, but taken as 0.1 eV. The transitions between bands are smeared by 0.1 eV, and their lifetimes, which would smooth peaks and dips, are left out.", "A reflectance is a flat surface's at normal incidence, and the colour is that of its mirror reflection in daylight. They and ε are means over polarisations. The film is free-standing and has that mean ε, and the sunlight is AM1.5G. The sphere is far smaller than the wavelength, and a value for a range is a mean over photon energy.", "Local fields would change ε most for light polarised perpendicular to its chains.", "The lowest plasmon is taken as the first energy at which ε₁ rises through zero with an ε₂ under 2, or under 5 if that zero is sharp. The strongest peak of energy loss can lie far higher. Over 8 eV ε₁ often grazes zero, so the plasmon can be many eV wide, and another zero could have counted. Its energy hasn't been tested against measurement."], "caution": "The crystal's structure or ground state is in some doubt; see the notes after the results.", "values": {"unscreened_plasma_energy_of_free_electrons_eV": 5.21, "least_unscreened_plasma_energy_over_polarisations_eV": 3.59, "polarisation_of_plasmon_and_onset": "in the direction in which the crystal conducts best", "lowest_plasmon_eV": 15.04, "interband_onset_eV": null, "reflectance_percent": {"450 nm": 61, "550 nm": 60, "633 nm": 61, "650 nm": 62}, "permittivity_at_633_nm": {"ε1": -5.8, "ε2": 24}, "interband_ε2": {"0.5 eV": 65, "0.75 eV": 54, "1 eV": 46, "1.25 eV": 38, "1.5 eV": 30, "2 eV": 23, "3 eV": 18, "5 eV": 6.1}, "plasmonic_quality_−ε1/ε2_at_633_nm": 0.24, "colour_CIELAB": {"L*": 82, "a*": 1, "b*": -1, "C*": 1}, "sunlight_absorbed_by_an_opaque_piece_percent": 34, "daylight_through_a_10_nm_film_percent": 18, "width_of_hyperbolic_range_eV": 0.0, "absorption_of_a_small_sphere_in_water_um2_per_um3": {"400 to 700 nm": 12, "700 to 1350 nm": 4.0}, "mean_interband_ε2_from_800_to_2500_nm": 46}, "structure": {"cell": {"a": 6.74, "b": 3.435, "c": 9.505, "beta": 108.14}, "sites": [["Ni", "2e", 0.2274, 0.25, 0.1792], ["Bi", "2e", 0.4381, 0.25, 0.7059], ["Bi", "2e", 0.81, 0.25, 0.0454], ["Bi", "2e", 0.844, 0.25, 0.6186]], "relaxed_in": "r²SCAN+rVV10", "starting_structure": "a calculated one from the Alexandria database"}, "ground_state": {"method": "r²SCAN+rVV10", "program": "dft", "energy_above_hull_meV_per_atom": 74, "magnetic_order": "none"}, "notes_on_the_results": {"notes": ["The free electrons' plasma energy is 5.21 eV (6.6 along b, 5.0 at 39° from c and 3.6 at 20° from a). The plasmon is given for light polarised in the direction in which the crystal conducts best. With the transitions between bands, the lowest plasmon lies at 15.04 eV, where that polarisation's ε₁ rises through zero and ε₂, with the free electrons' part, is 0.57.", "For light polarised in the direction in which the crystal conducts best, the ε₂ of the transitions between bands is already over 1 at 0.3 eV, the lowest energy that is looked at, so no onset is given. A clear window, in which it stays under 1 just above the plasmon, is looked for only where the plasmon lies under 5 eV.", "At 633 nm, depending on the polarisation, the reflectance runs from 59 to 63%, a contrast of 4 points.", "The absorption of a small sphere of it in water has no strong, clear peak between 0.5 and 5 eV, but rises to 77 μm² per μm³ by 5 eV. The sphere's plasmon needs ε₁ near −3.5 and a small ε₂.", "The remaining notes are on the crystal's structure and ground state.", "Another structure of this formula, one from the Materials Project in space group Pnma, lies 60 meV per atom below the crystal."]}, "run_times": {"this_property": ["r²SCAN+rVV10 single point with independent-particle optics (8 atoms, 320 k-points, 160-point k-mesh for the optics, 133 bands, k·p interpolation between the k-points): 24 s on 16 vCPUs (AMD EPYC)."]}}